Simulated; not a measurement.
{"formula": "SrSnSiO5", "space_group": "C2/c", "property": "refractive index and optical absorption", "method": {"name": "r²SCAN by independent particles, moved to HSE06's gap, without excitons, local fields, phonons or spin–orbit coupling", "program": "dft", "known_error": "In our tests on 54 crystals with direct gaps over 1.2 eV, it missed the refractive index measured below the gap by 3% on average, while Abbe numbers were about a quarter too high, and absorption near the edge was often only half the measured."}, "notes": ["The remaining notes are on the crystal's structure and ground state.", "The gap in r²SCAN is typically 20 to 30% too narrow, by our tests."], "values": {"refractive_index_at_long_wavelengths": 1.75, "electronic_permittivity": 3.05, "refractive_index_at_589_nm": 1.77, "refractive_index_at_589_nm_by_polarisation": {"at 10° from a": 1.75, "at 13° from c": 1.76, "along b": 1.79}, "birefringence_at_long_wavelengths": 0.038, "birefringence_at_589_nm": 0.039, "abbe_number": 57, "onset_of_direct_absorption_at_1_per_μm_eV": 5.68, "onset_above_band_gap_eV": 0.62, "onset_of_direct_absorption_at_10_per_μm_eV": 6.35, "direct_absorption_at_589_nm_per_μm": 0, "efficiency_of_an_ideal_solar_cell_0.5_μm_thick_by_direct_absorption_percent": 0.0}, "structure": {"cell": {"a": 6.823, "b": 9.149, "c": 7.228, "beta": 113.55}, "sites": [["Sr", "4e", 0, 0.3383, 0.25], ["Sn", "4a", 0, 0, 0], ["Si", "4e", 0, 0.686, 0.25], ["O", "4e", 0, 0.079, 0.25], ["O", "8f", 0.1, 0.2109, 0.6223], ["O", "8f", 0.1796, 0.4239, 0.9085]], "relaxed_in": "r²SCAN", "starting_structure": "a calculated one from the Alexandria database"}, "ground_state": {"method": "r²SCAN", "program": "dft", "energy_above_hull_meV_per_atom": 7, "magnetic_order": "none"}, "notes_on_the_results": {"notes": ["Every transition is moved up by 1.10 eV, which makes the least direct gap 5.27 eV, as in HSE06. The band gap in HSE06 is 5.07 eV, and without phonons nothing is absorbed between the two.", "The transition across r²SCAN's least direct gap, at Γ, is forbidden or nearly so: its Kane energy 2|p|²/m is under 0.01 eV. The first transition at that point whose mean Kane energy is 1 eV or more lies 0.30 eV higher.", "Direct absorption that is under 1 per μm, but can still matter in a thick piece, begins at the least direct gap of 5.27 eV.", "Some polarisation reaches 1 per μm at 5.59 eV, and at 5.98 eV all of them do, a spread of 0.39 eV. The first polarisation lies at 43° from a and the last along b, 90° apart.", "Up to 12 eV, the mean ε₂, smoothed, has peaks of 1.3 at 7.0 eV and 4.4 at 10.2 eV.", "The onsets share the error of HSE06's gap. In our tests on crystals other than halides to which it gave 4 to 6 eV, HSE06 missed 14 measured band gaps by 0.4 eV on average, nearly always too narrow, and 28 edges of absorption by as much, either way."]}, "run_times": {"this_property": ["HSE06 single point with band energies (16 atoms, 30 k-points, bands at 5 k-points): 20 s on 16 vCPUs (AMD EPYC).", "r²SCAN single point with independent-particle optics, 2 runs (16 atoms, 84 k-points): 19 s (1 k-point for the optics, 38 empty bands) and 3.7 min (56 empty bands) on 4 vCPUs (AMD EPYC).", "Together these used 21 vCPU-minutes."]}}